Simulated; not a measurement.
{"formula": "Y11Ta5O28", "space_group": "Pm", "property": "spontaneous polarisation and its reversal", "method": {"name": "r²SCAN, with a search for a non-polar structure from which the Berry phase could be followed, at 0 K", "program": "The DFT code, with our own scripts for that search", "known_error": "In our tests on eight crystals a second program repeated the reference's energy within about 4 meV per atom, but those references all had sound paths to their crystals, and lay less than 200 meV per atom above them."}, "notes": ["The reference was relaxed with its symmetry held, and is given with its own axes, origin and order of sites.", "The search went on to far references, which take a large shear, or a shift of over 1.2 Å for some atom or 0.56 Å as a root mean square.", "References were sought only in the crystal's primitive cell. An antipolar order that needs a larger cell wasn't tried, and could lie far lower, even below the crystal.", "The values leave out spin–orbit coupling.", "The remaining notes are on the crystal's structure and ground state.", "The gap in r²SCAN is typically 20 to 30% too narrow, by our tests."], "caution": "Some of these results are doubtful; see the notes after them.", "structure": {"cell": {"a": 7.394, "b": 7.376, "c": 10.431, "beta": 90.19}, "sites": [["Y", "1a", 0, 0, 0], ["Y", "1a", 0.0174, 0, 0.5163], ["Y", "1a", 0.4836, 0, 0.5114], ["Y", "1a", 0.5258, 0, 0.0007], ["Y", "1b", 0.027, 0.5, 0.9797], ["Y", "1b", 0.5172, 0.5, 0.4779], ["Y", "1b", 0.9973, 0.5, 0.4908], ["Y", "2c", 0.2364, 0.2426, 0.2493], ["Y", "2c", 0.7512, 0.2484, 0.7417], ["Ta", "1b", 0.4947, 0.5, 0.9709], ["Ta", "2c", 0.2505, 0.2763, 0.7312], ["Ta", "2c", 0.7576, 0.2517, 0.2418], ["O", "1a", 0.2478, 0, 0.3803], ["O", "1a", 0.2577, 0, 0.6757], ["O", "1a", 0.2678, 0, 0.1114], ["O", "1a", 0.7458, 0, 0.1688], ["O", "1a", 0.7597, 0, 0.8771], ["O", "1a", 0.7472, 0, 0.6119], ["O", "1b", 0.2503, 0.5, 0.3672], ["O", "1b", 0.2797, 0.5, 0.8408], ["O", "1b", 0.291, 0.5, 0.0921], ["O", "1b", 0.74, 0.5, 0.8832], ["O", "1b", 0.7522, 0.5, 0.6085], ["O", "1b", 0.7568, 0.5, 0.3126], ["O", "2c", 0.0341, 0.2641, 0.6205], ["O", "2c", 0.0592, 0.2324, 0.8656], ["O", "2c", 0.4666, 0.2455, 0.8756], ["O", "2c", 0.4649, 0.273, 0.6187], ["O", "2c", 0.5503, 0.2167, 0.3542], ["O", "2c", 0.5996, 0.3156, 0.0975], ["O", "2c", 0.9519, 0.2182, 0.3668], ["O", "2c", 0.9751, 0.2772, 0.1243]], "relaxed_in": "r²SCAN", "starting_structure": "a calculated one from the Materials Project"}, "values": {"spontaneous_polarisation_μC_per_cm2": null, "switching_barrier_upper_bound_meV_per_atom": null, "polar_well_depth_upper_bound_meV_per_atom": 25.2, "ideal_switching_field_upper_bound_MV_per_cm": null, "reference_energy_above_the_crystal_meV_per_atom": 25.2, "reference_structure": {"space_group": "P2/m", "cell": {"a": 7.383, "b": 7.399, "c": 10.499, "beta": 90.16}, "sites": [["Y", "1a", 0, 0, 0], ["Y", "1b", 0, 0.5, 0], ["Y", "1c", 0, 0, 0.5], ["Y", "1d", 0.5, 0, 0], ["Y", "1e", 0.5, 0.5, 0], ["Y", "1f", 0, 0.5, 0.5], ["Y", "1g", 0.5, 0, 0.5], ["Y", "4o", 0.2394, 0.2471, 0.7538], ["Ta", "1h", 0.5, 0.5, 0.5], ["Ta", "4o", 0.242, 0.2399, 0.2441], ["O", "2m", 0.2497, 0, 0.8807], ["O", "2m", 0.2594, 0, 0.6194], ["O", "2m", 0.2738, 0, 0.333], ["O", "2n", 0.2384, 0.5, 0.2021], ["O", "2n", 0.2506, 0.5, 0.8829], ["O", "2n", 0.2708, 0.5, 0.6023], ["O", "4o", 0.0317, 0.2594, 0.3695], ["O", "4o", 0.0353, 0.2421, 0.1257], ["O", "4o", 0.4182, 0.3004, 0.3889], ["O", "4o", 0.4568, 0.2395, 0.1322]]}}, "ground_state": {"method": "r²SCAN", "program": "dft", "energy_above_hull_meV_per_atom": 30, "magnetic_order": "none"}, "notes_on_the_results": {"notes": ["Those differ slightly, which adds to the error of any difference between the runs, and can by itself fail a check.", "No polarisation or barrier is given. The reference is a non-polar structure halfway to the reversed crystal, but it has no gap, or one under 0.15 eV, in r²SCAN (whose gaps are usually too narrow). Each atom is taken straight to a nearby place of its kind in the reversed copy, so routes on which a group turns far, and most on which layers slide, aren't tried.", "A far one, in space group P-1, lies 235 meV per atom above the crystal. It gives no polarisation, since on the way to it the gap closes, or falls under 0.15 eV, in r²SCAN (whose gaps are usually too narrow).", "The remaining notes are on the crystal's structure and ground state.", "Another structure of this formula, one from the Materials Project in space group P1, lies 9 meV per atom below the crystal."]}, "run_times": {"this_property": ["r²SCAN relaxation, 7 runs (44 atoms): from 17 s (16 k-points, 2 steps) to 1.7 min (18 k-points, 25 steps) on 16 vCPUs (AMD EPYC), summing to 5.4 min.", "r²SCAN single point, 3 runs (44 atoms): from 28 s (72 k-points) to 38 s (150 k-points) on 16 vCPUs (AMD EPYC), summing to 95 s.", "The learned potential PET-OMat, screening of polarisation-switching paths (44 atoms, 2 paths): 27 s on 4 vCPUs (AMD EPYC).", "r²SCAN single point with band energies, 3 runs (44 atoms, 50 k-points): from 22 s (bands at 15 k-points) to 1.7 min (bands at 143 k-points) on 16 vCPUs, summing to 2.4 min.", "r²SCAN single point with Berry-phase polarisation, 6 runs (44 atoms, 48 k-points): 23 to 40 s each on 16 vCPUs (AMD EPYC), summing to 3.3 min.", "r²SCAN single point with Berry-phase polarisation, 2 runs (44 atoms, 48 k-points): 4.0 to 6.3 min each on 16 vCPUs (AMD EPYC).", "r²SCAN single point with Berry-phase polarisation, stopped by an error, 2 runs (44 atoms, 48 k-points): 2.8 to 3.7 min each on 16 vCPUs (AMD EPYC).", "Together these used 7.9 vCPU-hours."]}}